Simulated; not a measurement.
{"step": "Ir(MeCp)(chd)* + H* → Ir(chd)* + MeCpH*", "abbreviations": {"MeCpH": "1-methylcyclopentadiene, C6H8", "MeCp": "methylcyclopentadienyl, C6H7", "chd": "1,3-cyclohexadiene, C6H8"}, "face": "Ir(111)", "about": "Part of a network of reactions for the thermal atomic layer deposition of Ir on itself. The slab was cut from the crystal at rev-vdW-DF2's lattice (a = 3.859 Å), and is 11.1 Å thick, with its lowest 67% of atoms held. In rev-vdW-DF2's tests of this slab with Cl, CO and an adatom, a finer k-mesh than the energies' moved an energy of adsorption by up to 0.02 eV (1.0%), a wider cell (where the site was the same) by 0.05 eV (2.3%), and more held layers by 0.06 eV (2.9%), where the percentages are of those energies' mean size.", "method": "Plane-wave PAW DFT in our DFT code. rev-vdW-DF2 made the structures and vibrations, from starts that learned potentials proposed, and r²SCAN+rVV10, optB88-vdW and RPBE are single points on those structures. optB88-vdW is close kin to rev-vdW-DF2, so their agreement shows little, and RPBE has no dispersion, so it binds large fragments too weakly. A star marks what is adsorbed. Each fragment is alone in its cell on a clean face, where a film that grows is crowded and rough. Energies are electronic, with no zero-point energy unless they say so. The slab is Ir150, with its lowest 100 atoms held, in a cell of 1.61 nm² by 32.5 Å, with a dipole correction. Its k-mesh is 2×2 shifted for structures and 3×3 shifted for energies, which are extrapolated from a Gaussian smearing of 0.2 eV. Each energy had a search for lower electronic states. rev-vdW-DF2's also tested for a magnet, and the other methods have spin only where it found one. Wavenumbers are with the slab held still, so by the reduced mass the stretch of a bond to one of its atoms is too low, by up to about half where that atom is much the lighter. Reactants and products are each at their lowest found, and apart, from runs that aren't among those timed here. For a metal complex that any cycle doses, a whole silane, H2, O2, O3 and N2O, that is only among the forms in which it lands from the gas. Atoms count as bonded within 1.22 times the sum of their covalent radii plus 0.1 Å, and hollows of different stacking aren't told apart.", "search": "The learned potential PET-MAD began 64 scans, and refined the lowest. Another learned potential climbed from 32 copies of the lowest tops. DFT tried 3 of the lowest paths, and a lower one may exist. Moves between sites and conformers are taken to be faster than the step. One calculator jumped between all these structures, which is the likely cause of any warning on its trajectory's energy.", "known_errors": ["Against 15 barriers of small molecules on Ru, Rh, Ir and NiAl, derived from measurements (three are those of functionals that match molecular beams, one of them RPBE), the mean absolute error was 0.41 eV (46% of the mean size) in rev-vdW-DF2, 0.50 (55%) in r²SCAN+rVV10, 0.35 (39%) in optB88-vdW and 0.16 (18%) in RPBE. On average rev-vdW-DF2 put the 7 from the gas 0.56 eV (77%) too low, the 5 splittings on the surface 0.29 eV (31%) too low and the 3 recombinations 0.28 eV (22%) too high. In rev-vdW-DF2, 29 differences between them of over 0.2 eV (0.87 on average) were 58% off, and 86% had the right sign. So rev-vdW-DF2 missed our pass mark (0.2 eV and 25%, with differences under 50% off and 85% right in sign). RPBE met it. Trends between faces are barely tested. No measured case had a halogen, a precursor or a large ligand, or was on Mo or a silicide.", "In all 26 whole reactions that were checked against tabulated enthalpies (of metal halides, carbonyls and RuO₄), all four methods put the way from the gaseous precursor to the film too far uphill, by a mean 1.6 to 1.9 eV a molecule (47% to 57% of the mean size). Their spread doesn't show this error, and how it's shared among the steps is unknown.", "A random 162 steps were searched again on PET-MAD alone, about three times as hard and from another seed. In rev-vdW-DF2 its top was over 0.1 eV lower (about 14% of a typical barrier) in 24, and that much higher in 11. Only 10 of the lower ones were converged saddles that lead to the products, and those were at most 0.5 eV lower.", "As a test of the program alone, VASP made r²SCAN+rVV10 single points on the same structures for 1099 steps of smaller fragments without spin. Its barriers differed from our DFT code's by a mean 0.004 eV (0.6% of their mean size), and by at most 0.03."], "outcome": "On the lowest proposed path DFT couldn't converge this step's saddle, so the barrier is only an estimate, which may be too high or too low. The top is no stationary point: DFT relaxed it with its reacting coordinates held where PET-MAD's path was highest, and with springs on any other bond within the adsorbate that was about to part. ", "reaction_energy_eV": {"rev-vdW-DF2": -2.58, "r²SCAN+rVV10": -2.72, "optB88-vdW": -2.5, "RPBE": -1.98, "range": "0.74 eV, 30% of their mean size (0.22 eV without RPBE)", "signs": "agree"}, "in_rev-vdW-DF2": {"apart": {"Ir(MeCp)(chd)*": "C to 1 Ir", "H*": "H to 1 Ir", "Ir(chd)*": "Ir to 3 Ir", "MeCpH*": "C to 1 Ir (×4)"}, "at_the_top": {"bonds_to_the_slab_Å": {"C7–Ir(s)": [2.19], "C9–Ir(s)": [2.11], "C11–Ir(s)": [2.13], "H29–Ir(s)": [1.84, 1.94, 1.96]}, "own_bonds_Å": {"C2–C6": 1.48, "C6–C7": 1.47, "Ir1–C9": 2.48, "C7–C9": 1.51, "C9–H10": 1.15, "Ir1–C11": 2.21, "C9–C11": 1.52, "C11–H12": 1.14, "Ir1–C13": 2.31, "C6–C13": 1.4, "C11–C13": 1.49, "Ir1–C15": 2.12, "Ir1–C17": 2.1, "C15–C17": 1.43, "Ir1–C19": 2.1, "C17–C19": 1.46, "C19–C21": 1.52, "C21–C24": 1.54, "Ir1–C27": 2.12, "C15–C27": 1.45, "C24–C27": 1.52}, "bader_charge_e": 0.04, "bader_charges_e": {"Ir1": 0.47, "C2": 0.02, "C6": -0.01, "C7": -0.09, "C9": -0.15, "C11": -0.2, "C13": -0.13, "C15": -0.09, "C17": -0.08, "C19": -0.05, "C21": 0.06, "C24": 0.06, "C27": -0.07}, "work_function_eV": {"clean": 5.75, "with_it": 4.18}, "d_band_centre_of_the_bonded_atoms_when_clean_eV": -2.13, "largest_move_of_a_slab_atom_Å": 0.13, "wavenumbers_cm-1": "12 21 49 52 66 74 87 109 123 133 175 209 245 317 347 395 406 428 437 458 491 506 513 563 593 611 615 659 750 782 819 825 840 844 861 870 873 892 899 911 938 941 956 982 992 997 999 1004 1009 1053 1086 1119 1132 1154 1165 1186 1223 1235 1236 1272 1296 1296 1312 1345 1373 1394 1400 1404 1418 1429 1446 1477 2526 2553 2891 2911 2924 2967 2968 2984 3005 3025 3032 3038 3074 3086 3092", "structure_Å": "Ir1 0.00 0.00 4.15; C2 3.93 0.88 3.67; H3 4.70 1.01 2.89; H4 3.93 1.81 4.26; H5 4.22 0.04 4.31; C6 2.62 0.66 3.02; C7 1.92 1.67 2.21; H8 2.01 2.71 2.54; C9 0.52 1.13 2.01; H10 -0.27 1.57 2.73; C11 0.72 -0.37 2.10; H12 -0.20 -0.99 2.36; C13 1.91 -0.54 2.98; H14 2.32 -1.51 3.29; C15 -1.50 0.63 5.51; H16 -2.25 1.37 5.20; C17 -1.66 -0.76 5.20; H18 -2.54 -1.14 4.67; C19 -0.47 -1.55 5.50; H20 -0.45 -2.55 5.07; C21 0.22 -1.38 6.83; H22 1.19 -1.89 6.79; H23 -0.37 -1.89 7.62; C24 0.41 0.12 7.15; H25 -0.06 0.39 8.11; H26 1.47 0.36 7.24; C27 -0.20 0.95 6.04; H28 0.05 2.02 6.06; H29 2.60 -1.59 1.06; Ir(s) 2.55 1.57 0.12; Ir(s) -0.20 1.53 0.07; Ir(s) 1.10 -0.89 0.07; Ir(s) 2.53 -3.26 0.02; Ir(s) 3.94 -0.85 0.03"}}, "notes": ["Ir(MeCp)(chd)* is taken as it lands from the gas, with no full bond from its Ir to the slab. A form with one may be much lower, and may be the one in which it lands on another face.", "Whatever has over nine atoms other than H is in a wider cell than the rest. Each energy is taken against its own cell's clean slab."], "run_times": ["a search for a fragment's poses with the learned potential PET-MAD (178 atoms): 1,003 s on 16 vCPUs (AMD EPYC).", "a search for a step's saddles with the learned potential PET-MAD (179 atoms): 6,988 s on 16 vCPUs (AMD EPYC).", "rev-vdW-DF2 search for a saddle and its ends in our DFT code, with the learned potential PET-MAD choosing the steps (179 atoms): 15,669 s on 16 vCPUs (AMD EPYC).", "rev-vdW-DF2 relaxation of a slab in our DFT code (150 atoms): 177 s on 16 vCPUs (AMD EPYC).", "a run of our DFT code that needed more memory, 2 runs (150 to 179 atoms): 257 to 302 s each on 16 vCPUs (AMD EPYC).", "rev-vdW-DF2 single point on a slab in our DFT code, with a search for lower electronic states, 2 runs (150 to 179 atoms): 979 to 1,140 s each on 32 vCPUs (AMD EPYC).", "r²SCAN+rVV10 single point on a slab in our DFT code, with a search for lower electronic states, 2 runs (150 to 179 atoms): 796 to 1,360 s each on 16 vCPUs (AMD EPYC).", "optB88-vdW single point on a slab in our DFT code, with a search for lower electronic states, 2 runs (150 to 179 atoms): 234 to 381 s each on 16 vCPUs (AMD EPYC).", "RPBE single point on a slab in our DFT code, with a search for lower electronic states, 2 runs (150 to 179 atoms): 158 to 369 s each on 16 vCPUs (AMD EPYC).", "rev-vdW-DF2 single point on a slab in our DFT code, with a search for lower electronic states (150 atoms): 92 s on 16 vCPUs (AMD EPYC).", "searches for saddles and their ends with a learned potential, and not DFT (179 atoms): 38 s on one shared H100.", "rev-vdW-DF2 force constants of an adsorbate by finite differences in our DFT code, 5 runs (179 atoms): 2,527 to 3,319 s each on 16 vCPUs (AMD EPYC)."]}